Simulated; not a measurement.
{"material": "Pm-3m SrMg(100) on P6₃/mmc PtSb(10-10)", "family": "joints between two conductors", "design": {"substrate": "PtSb", "film": "SrMg", "fit": 1}, "method": "One abrupt interface between two stoichiometric slabs in vacuum, at 0 K, with the film strained to the substrate. Indices are on the axes of each space group's standard setting. Each crystal was relaxed beforehand in r²SCAN+rVV10 in VASP. The learned potential PET-MAD ranked its faces and endings, and with D3 chose the arrangement, and but for magnetic metals and some other magnets set the film's thinning and inner displacements and each slab's far face, which DFT holds as they are. r²SCAN+rVV10 in our DFT code (PAW, 480 eV, dipole correction) relaxed up to 6 Å on each side of the interface, and the same atoms of each slab alone, for up to three pairs of endings. The values are those of the pair with the highest work of separation less the cost of its two cuts, which is the potential's less what the bare slabs gain in DFT.", "check_against_measurements": {"summary": "The works were compared with published values for 30 pairs. The 6 pairs of solid elements, whose values rest on estimated surface energies, were 0.27 J/m² off (root mean square), but the 24 of a metal on a carbide, nitride or boride, mostly measured as liquid drops and then raised by 28% (the median by which the solid metals' calculated surface energies exceed their liquids' measured surface tensions), were 1.3 J/m² too high on average, and their differences hardly beat predicting none (1.15 against 1.26 J/m²). The work functions of 41 faces, nearly all of elements, were 0.31 eV off, and 0.11 eV too low on average. Works between other compounds, and the distance, are unchecked. About a fifth of the library was added after this comparison: most of its magnets, ordered alloys and semimetals, every crystal of over 24 atoms, and those with Pr, Nd or a noble gas.", "properties": {"work of separation": {"bar": "missed, with an error in a change of 1.18 J/m², against a bar of 0.45 and 1.44 for predicting no change", "least_change_taken_as_resolved": "1.45 J/m²"}, "contact potential": {"bar": "missed, with an error in a change of 0.41 eV, against a bar of 0.30 and 0.82 for predicting no change", "least_change_taken_as_resolved": "0.45 eV"}}}, "warnings": ["Nothing tests how far the two crystals would react in time, or whether this interface could be grown. Other faces, endings or oxygen contents can give very different values."], "substrate": {"formula": "PtSb", "space_group": "P6_3/mmc", "lattice_lengths_A": [4.16, 4.16, 5.52], "face": "(10-10)", "cells_in_the_ending": 1, "outer_planes_before_relaxing": "Sb, Pt₂ at 1.2 Å, Sb at 2.4 Å", "on_the_relaxed_bare_face": "each element's outermost atom lies at a depth of 0.0 Å for Sb and 1.2 Å for Pt", "bare_work_function_eV": 4.63}, "film": {"formula": "SrMg", "space_group": "Pm-3m", "lattice_lengths_A": [4.179, 4.179, 4.179], "face": "(100)", "cells_in_the_ending": 1, "outer_planes_before_relaxing": "Mg, Sr at 2.1 Å", "on_the_relaxed_bare_face": "each element's outermost atom lies at a depth of 0.0 Å for Mg and 1.9 Å for Sr", "note": "The lattice lengths are the unstrained crystal's, and the bare levels the strained film's.", "bare_work_function_eV": 3.39}, "fit": "4 cells of SrMg(100) on 3 of PtSb(10-10), with [010] along [1-210], in 68.9 Å² and 72 atoms; the film is strained by −0.5% and −0.9% in the plane and +0.6% along its normal", "values": {"work_of_separation_J_per_m2": 1.94, "shortest_distance_across_A": 2.6, "contact_potential_eV": -1.24}, "standard_errors": {"work_of_separation_J_per_m2": 0.04, "contact_potential_eV": 0.31, "shortest_distance_across_A": 0.19}, "definitions": {"work_of_separation_J_per_m2": "The energy to part the interface into two relaxed slabs, with the film still strained.", "shortest_distance_across_A": "The shortest distance between an atom of the substrate and one of the film.", "contact_potential_eV": "The film's work function less the substrate's, on the bare faces that join.", "standard_errors": "Rough allowances for tied endings, a field in a slab, charge in r²SCAN's bands or a semimetal's gap on the k-mesh. They aren't statistical, and leave out the method's own error."}, "search": ["the learned potential PET-MAD, with D3's dispersion, relaxed 32 placings of 2 pairs of endings, and has a work of separation of 2.03 J/m² for this one", "PtSb ends, before relaxing and in one cell of its face, in Sb, Pt₂ at 1.2 Å, Sb at 2.4 Å", "SrMg ends, before relaxing and in one cell of its face, in Mg, Sr at 2.1 Å"], "other_endings": ["in the same DFT with SrMg ending in Sr, Mg at 2.1 Å, which ranks 0.10 J/m² behind: contact potential −1.86 eV and work of separation 1.85 J/m², with a bare work function of 2.77 eV for SrMg and Sr–Pt nearest across (its joined cell's furthest atom, of Sr, moved 0.69 Å)", "another pair of endings ties with the first, in this ranking or in the potential's alone, so its values could have come first"], "bonding": "shortest distance across 2.60 Å (Mg–Pt, the film's atom first); contacts within 1.17 times their covalent radii and 0.7 Å of both atoms' shortest: Mg–Pt 10.2 per nm² at 2.60–2.88 Å, Mg–Sb 5.8 per nm² at 2.82–3.12 Å, Sr–Sb 2.9 per nm² at 3.33–3.38 Å", "structure": {"cell_A": [[4.16, 0.0, 0.0], [0.0, 16.561, 0.0], [0.0, 0.0, 38.4]], "symbols": "Sb Pt Pt Sb Sb Pt Pt Sb Sb Pt Pt Sb Sb Pt Pt Sb Sb Pt Pt Sb Sb Pt Pt Sb Sb Pt Pt Sb Sb Pt Pt Sb Sb Pt Pt Sb Sb Pt Pt Sb Sb Pt Pt Sb Sb Pt Pt Sb Sr Mg Sr Mg Sr Mg Sr Mg Sr Mg Sr Mg Sr Mg Sr Mg Sr Mg Sr Mg Sr Mg Sr Mg", "substrate_atoms": 48, "positions_from_the_learned_potential_A": [[0.0, 1.38, 6.72], [2.07, 0.01, 7.93], [2.08, 2.75, 7.93], [4.16, 4.14, 8.97], [2.08, 1.38, 10.26], [4.16, 16.56, 11.42], [4.16, 2.76, 11.42], [2.08, 4.14, 12.61], [0.0, 1.38, 13.81], [2.08, 0.02, 14.96], [2.08, 2.76, 15.08], [4.16, 4.13, 16.23], [2.07, 1.46, 17.51], [4.15, 0.01, 18.43], [4.15, 2.75, 18.89], [2.07, 4.34, 19.87], [0.0, 6.9, 6.72], [2.07, 5.53, 7.93], [2.08, 8.27, 7.93], [4.16, 9.66, 8.97], [2.08, 6.9, 10.26], [4.16, 5.52, 11.42], [4.16, 8.28, 11.42], [2.08, 9.66, 12.61], [0.0, 6.9, 13.81], [2.08, 5.52, 15.0], [2.08, 8.28, 14.97], [0.0, 9.68, 16.1], [2.08, 6.92, 17.4], [4.15, 5.56, 18.59], [4.16, 8.32, 18.47], [2.08, 9.7, 19.77], [0.0, 12.42, 6.72], [2.07, 11.05, 7.93], [2.08, 13.79, 7.93], [4.16, 15.18, 8.97], [2.08, 12.42, 10.26], [4.16, 11.04, 11.42], [4.16, 13.81, 11.42], [2.08, 15.18, 12.61], [0.0, 12.42, 13.81], [2.08, 11.05, 14.97], [2.08, 13.81, 15.0], [0.0, 15.19, 16.12], [2.09, 12.45, 17.41], [0.01, 11.06, 18.47], [0.01, 13.81, 18.58], [2.08, 15.16, 19.81], [2.08, 10.05, 31.68], [0.0, 7.98, 29.59], [2.09, 10.06, 27.5], [0.01, 8.04, 25.38], [2.08, 9.99, 23.07], [0.01, 7.2, 20.83], [2.08, 5.91, 31.68], [0.0, 3.84, 29.59], [2.09, 5.91, 27.5], [0.01, 3.89, 25.45], [2.08, 5.88, 23.43], [4.15, 3.7, 21.67], [2.08, 1.77, 31.68], [0.0, 16.26, 29.59], [2.09, 1.77, 27.5], [0.0, 16.13, 25.46], [2.08, 1.76, 23.63], [0.01, 0.75, 20.9], [2.08, 14.19, 31.68], [0.0, 12.12, 29.59], [2.09, 14.2, 27.5], [0.0, 12.18, 25.21], [2.08, 14.35, 23.07], [0.0, 12.28, 20.8]], "relaxed_positions_A": [[0.0, 1.38, 6.72], [2.07, 0.01, 7.93], [2.08, 2.75, 7.93], [4.16, 4.14, 8.97], [2.08, 1.38, 10.26], [4.16, 16.56, 11.42], [4.16, 2.76, 11.42], [2.08, 4.14, 12.61], [0.0, 1.38, 13.81], [2.08, 0.02, 14.98], [2.08, 2.76, 15.11], [4.16, 4.14, 16.25], [2.08, 1.51, 17.53], [4.16, 0.03, 18.39], [4.16, 2.77, 18.97], [2.08, 4.38, 19.93], [0.0, 6.9, 6.72], [2.07, 5.53, 7.93], [2.08, 8.27, 7.93], [4.16, 9.66, 8.97], [2.08, 6.9, 10.26], [4.16, 5.52, 11.42], [4.16, 8.28, 11.42], [2.08, 9.66, 12.61], [0.0, 6.9, 13.81], [2.08, 5.52, 15.02], [2.08, 8.28, 14.98], [0.0, 9.68, 16.09], [2.08, 6.93, 17.41], [4.16, 5.57, 18.59], [4.16, 8.35, 18.48], [2.08, 9.71, 19.8], [0.0, 12.42, 6.72], [2.07, 11.05, 7.93], [2.08, 13.79, 7.93], [4.16, 15.18, 8.97], [2.08, 12.42, 10.26], [4.16, 11.04, 11.42], [4.16, 13.81, 11.42], [2.08, 15.18, 12.61], [0.0, 12.42, 13.81], [2.08, 11.06, 14.99], [2.08, 13.8, 15.03], [0.0, 15.19, 16.12], [2.08, 12.49, 17.44], [0.0, 11.07, 18.45], [0.01, 13.84, 18.66], [2.08, 15.22, 19.83], [2.08, 10.04, 31.64], [-0.0, 7.97, 29.56], [2.08, 10.05, 27.47], [0.0, 8.04, 25.4], [2.08, 9.98, 23.12], [0.0, 7.21, 20.83], [2.08, 5.9, 31.64], [-0.0, 3.83, 29.56], [2.08, 5.91, 27.47], [0.0, 3.86, 25.41], [2.08, 5.91, 23.43], [4.16, 3.66, 21.7], [2.08, 1.76, 31.64], [-0.0, 16.25, 29.56], [2.08, 1.77, 27.47], [0.0, 16.12, 25.46], [2.08, 1.69, 23.6], [0.0, 0.72, 20.89], [2.08, 14.18, 31.64], [-0.0, 12.11, 29.56], [2.08, 14.19, 27.47], [0.0, 12.17, 25.2], [2.08, 14.32, 23.09], [0.0, 12.23, 20.83]], "largest_force_eV_per_A": 0.074}, "run_times": ["structure search with the learned potential PET-MAD and D3 (72 atoms): 100 s on 16 vCPUs (AMD EPYC).", "r²SCAN+rVV10 relaxation of a slab in our DFT code (72 atoms): 888 s on 16 vCPUs (Intel Xeon).", "r²SCAN+rVV10 single point of a slab in our DFT code, 3 runs (24 to 72 atoms): 48 to 707 s each on 16 vCPUs (Intel Xeon).", "r²SCAN+rVV10 relaxation of a slab in our DFT code, 2 runs (48 to 72 atoms): 174 to 181 s each on 16 vCPUs (Intel Xeon).", "r²SCAN+rVV10 single point of a slab in our DFT code, 2 runs (48 to 72 atoms): 109 to 215 s each on 16 vCPUs (Intel Xeon).", "r²SCAN+rVV10 relaxation of a slab in our DFT code, 2 runs (24 atoms): 59 to 126 s each on 16 vCPUs (Intel Xeon)."]}